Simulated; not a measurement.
{"formula": "TiCl3", "space_group": "C2/m", "property": "orbital make-up of the electronic states", "method": {"name": "r²SCAN+U+rVV10 (U = 1.4 eV on Ti), with Löwdin's projections of the states", "program": "our DFT code", "known_error": "In our tests on eleven compounds of Cr to Ni, VASP's U, which acts on other orbitals than our DFT code's, gave the d states 1 to 9 points more of the valence edge, in one made the lowest empty state another band's, and moved the d states' centre up by up to 0.4 eV and the anion's p down by up to 0.6 in the five where those were compared, while another choice of orbitals often changes a share by 10 to 60% of itself."}, "notes": ["Our DFT code projects the states on free atoms' orbitals, made orthogonal by Löwdin's method, and our own script averages over energy, so counts and shares are approximate.", "A shell's centre is the mean energy of the middle 80% of its filled states, over all its element's atoms, and its marks are the means around their 10% and 90% points. Its count includes its share of the bonds, so a formally empty shell has one too.", "Energies are from the valence-band top, and states are counted down to −17 eV. A shell may have gaps between its marks, so its centre is a mean and needn't be a level. Weight in a distant band can pull a mark far out, and the centre too.", "The U lowers the filled states of the shell that it acts on and raises the empty ones, so these figures depend on its size.", "The shares of the highest filled and the lowest empty state are means over any states that are degenerate with them. Those within 0.3 eV can differ, since a flatter band nearby can outweigh that state.", "The rest of the states lies in shells that aren't named, such as most elements' outer s, or in no orbital, as between the atoms. Most metals' empty p shells aren't projected on, so their neighbours' counts and shares take in part of that weight.", "The remaining notes are on the crystal's structure and ground state.", "A measured crystal that otherwise matches it is reported with a distortion to a lower symmetry, which the calculated one lacks.", "In our tests on five chlorides and bromides, the gap in r²SCAN with a U was up to 1.5 eV too narrow.", "r²SCAN+U+rVV10 can choose the wrong magnetic order, or give one to a crystal that really has none.", "A U can give moments to a compound with one d electron that really has none, as it does the metal SrVO₃, and VO₂, whose ions really pair."], "caution": "The crystal's structure or ground state is in some doubt; see the notes after the results.", "values": {"filled_shells": {"Ti 3d": {"electrons_per_atom": 2.4, "centre_eV": -2.54, "lower_mark_eV": null, "upper_mark_eV": -0.1}, "Cl 3p": {"electrons_per_atom": 5.4, "centre_eV": -3.22, "lower_mark_eV": -4.6, "upper_mark_eV": -2.0}}, "shares_within_0.3_eV_of_the_valence_band_top_percent": {"Ti 3d": 79, "Cl 3p": 19, "the rest": 1}, "shares_within_0.3_eV_of_the_conduction_band_bottom_percent": {"Ti 3d": 86, "Cl 3p": 12, "the rest": 2}, "shares_of_the_highest_filled_state_percent": {"Ti 3d": 80, "Cl 3p": 19, "the rest": 1}, "shares_of_the_lowest_empty_state_percent": {"Ti 3d": 84, "Cl 3p": 14, "the rest": 2}}, "structure": {"cell": {"a": 6.115, "b": 10.841, "c": 6.133, "beta": 107.6}, "sites": [["Ti", "4g", 0, 0.1607, 0], ["Cl", "4i", 0.2228, 0, 0.2433], ["Cl", "8j", 0.2461, 0.1764, 0.7653]], "relaxed_in": "r²SCAN+U+rVV10 (U = 1.4 eV on Ti)", "starting_structure": "a measured one from the Crystallography Open Database"}, "ground_state": {"method": "r²SCAN+U+rVV10", "program": "our DFT code", "energy_above_hull_meV_per_atom": 0, "magnetic_order": "antiferromagnetic", "kind_of_order_is_decided_in_this_method": false}, "notes_on_the_results": {"notes": ["Part of Ti 3d lies far down, among the s bands, which pull its lower mark down to −7.5 eV, so that isn't given as a value.", "The remaining notes are on the crystal's structure and ground state.", "The crystal's relaxation began in space group C2/m with 24 atoms in the primitive cell, and ended within 0.03 Å of a smaller cell in that group.", "The magnetic order is undecided, since the lowest states are too close to rank with confidence.", "The electrons with a U may settle in several states, and this is the lowest that a search found in this cell."]}, "run_times": {"this_property": ["Our DFT code, r²SCAN+U+rVV10 single point with density of states (48 atoms, 36 k-points, 324-point k-mesh for the density of states, spin-polarised): 6.2 min on 16 vCPUs (AMD EPYC)."]}}